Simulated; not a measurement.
{"property": "core-level binding energies and their shifts (XPS)", "surface": "bare β-Si₃N₄(0001)", "species": "SiH2(NHtBu)2 (bis(tert-butylamino)silane), after a reaction on the surface. It is split into C8H19N2Si (bonded to the surface's N and Si), H (bonded to the surface's Si) and 2 × H (bonded to the surface's N). Within the adsorbate 1 Si–H and 2 N–H bonds opened.", "structure_from": "r²SCAN+rVV10 in our DFT code relaxed it, after a search with a learned potential. That search was for the whole adsorbate and met this product on the way, so other products may lie lower, and the barrier to it wasn't calculated. In that functional it lies at -6.91 eV from the clean slab and the free adsorbate.", "series": ["Core levels of the products of the adsorption of the disubstituted silanes, SiH2X2, on bare β-Si₃N₄(0001), changing the group X", "Core levels of the products of the adsorption of SiH2(NHtBu)2 on β-Si₃N₄(0001), changing how the surface is ended"], "slab": "The slab was cut from the bulk crystal, with five atomic planes. Its lowest layers are held at the bulk's places, and their cut bonds are capped with H. Its top was annealed with the learned potential PET-MAD-S 1.6, and r²SCAN+rVV10 then chose among several forms. Here its cell has 46 Si, 62 N, 40 H and 8 C in all, on 1.50 nm², which makes 0.67 of the added species per nm². This is the cleaved face, whose threefold Si and twofold N atoms have states in the gap. The crystal's own narrow channels run straight through the slab, to its held back. The clean face is metastable, as a rearranged form of a slab of 123 atoms lies about 1.5 eV lower in r²SCAN+rVV10.", "definition": "A binding energy is the energy that takes one electron out of that atom's core shell, with the other electrons relaxed and the nuclei held, as in the main line of an X-ray photoelectron spectrum (XPS). It counts from the clean face's vacuum level, with the substrate's own lines held where they are on the clean face, as spectra are aligned in practice. A measured spectrum counts from the sample's Fermi level, and so lies several eV lower, so it's the distances between the lines here, the substrate's included, that compare with one. A shift is this line less the other, so that a positive one is a higher binding energy. Its initial-state part is the change in the depth of the shell's Kohn–Sham level without a hole, and its final-state part is the rest, which is negative where the hole is better screened. Satellites, multiplets and vibrations are left out.", "method": "Plane-wave PAW DFT in VASP 6.6.1, in r²SCAN, HSE06 and PBEsol, all on that one structure, with a cutoff of 450 eV, real-space projectors, Gaussian smearing of 0.05 eV, the Γ point, and the Coulomb kernel cut off across the vacuum. The PAW files are Si_GW, N_GW, H and C. Each energy is the difference of two self-consistent total energies, with and without the hole (ΔSCF). The hole is spherical and has no spin, and the rest of the core is frozen. The runs have no spin. The electron leaves the slab. Our own classical correction turns the thin slab, with a hole in every cell, into a thick solid with one hole. It treats the hole as a charge in a layered dielectric (after Komsa and Pasquarello, Phys. Rev. Lett. 110, 095505, 2013), whose permittivity is the slab's own answer to a field in r²SCAN. With a hole the bands' fillings are held, with few or no empty bands, so VASP's warnings of too few bands and of their order are expected. The energy is minimised until a step gains under 3 meV, or for at most 16 steps (twice, if those still gain over 30), in PBEsol from the ground state's orbitals, and then in each other functional from the last one's. That aims at the state which grows out of the ground state, though where the hole pulls an empty level down, electrons can drift into it. Charges are Bader's, from critic2, and count the hole's own. They're only a rough guide to a shift, since a hole makes its atom's basin swell, and the border between two atoms of one element moves easily. So a species' gain of Bader electrons overstates what the hole draws from the slab, most of all where its atom is bonded to the surface. A bond here is a distance within about 0.4 Å of the sum of two covalent radii. For H that is 0.3 Å, so a line's fragment may be named without an H that bridges to the surface.", "scale": "The calculation gives only differences, so each functional is made to match one measured line of each element, which no shift depends on: Si 2p3/2 at 107.1 eV in SiH4 gas (our estimate from the 107.3 eV that Ozaki et al., 2016 give for Si 2p, which we take for the doublet's centre); N 1s at 405.52 eV in NH3 gas (as given by Jana and Herbert, 2023); C 1s at 290.84 eV in CH4 gas (as given by Wang and Chong, 2025).", "known_errors": "Our lab check was on OH, water and small molecules on oxides, half of them on TiO₂. r²SCAN missed 14 measured shifts between two lines of one element in one sample by 0.30 eV on average, or 11% of their mean size (HSE06 by 0.31 eV and PBEsol by 0.29 eV), and by 1.1 at most, and had the right sign in 14 of the 14 of 0.2 eV or more. It missed 4 distances between lines of unlike elements by 0.34 eV on average, or 0.16% (HSE06 by 0.26 eV and PBEsol by 0.53 eV), and by 0.5 at most. That met our own marks. It had no case like this one, with such a species on this sort of substrate, so these values' errors may be larger. On the molecules by which we chose the PAW files, r²SCAN's shifts differed on average from those of all-electron PySCF, whose whole core relaxes, by 0.18 eV for Si (7%; 6 molecules; 0.11 eV in the final-state part alone), 0.04 eV for N (1%; 8 molecules; 0.02 eV in the final-state part alone) and 0.05 eV for C (1%; 10 molecules; 0.03 eV in the final-state part alone). In tests on a few insulators and semiconductors, a line moved by 0.03 eV on average and 0.16 at most with the holes twice as far apart, at the same coverage (21 holes, in PBEsol); by 0.03 eV on average and 0.10 at most with a thicker slab (9 holes, in PBEsol); by 0.01 eV on average and 0.08 at most with a finer k-mesh (15 holes, in PBEsol); by 0.03 eV on average and 0.13 at most with a cutoff of 600 eV and exact projectors (9 holes, in r²SCAN). Between our thin slabs of one compound, the distance of the substrate's own lines from each other varies by up to about 0.4 eV (0.7 in SrTiO₃). No shift of a surface species from a free molecule was checked against measurements, and such a one also has the error of the face's vacuum level. The lines are for this coverage, and include the field of the species in the other cells. In three PBEsol tests outside metals, a quarter of the coverage moved a line by 0.14 to 0.37 eV, or 14 to 27% of the species' change to the vacuum level. A line also depends on its structure: bonds 0.02 Å shorter moved one molecule's Hf 4f by 0.22 eV.", "substrate": {"about": "Its own lines are of a hole on one atom near the clean slab's middle, which is only 3 Å under its outermost atoms, moved by their initial-state shifts to the mean of that element's atoms there.", "binding_energy_eV": {"Si 2p3/2": {"r²SCAN": 106.81, "HSE06": 106.81, "PBEsol": 106.73}, "N 1s": {"r²SCAN": 402.64, "HSE06": 402.66, "PBEsol": 402.81}}, "standard_deviation_of_those_atoms'_levels_in_r²SCAN_eV": {"Si": 0.15, "N": 0.25}, "electronic_permittivity_in_the_slab's_middle_in_r²SCAN": 4.2, "change_of_the_vacuum_level_from_the_clean_face's_in_r²SCAN_eV": -0.91}, "lines": [{"line": "Si 2p3/2", "atom": "Si1", "which_is": "Si in C8H19N2Si, bonded to H and 2 N, and to N of the surface", "atoms_like_it_with_itself": 1, "bond_lengths_ang": {"H": [1.46], "N": [1.75, 1.84], "surface N": [1.88]}, "height_over_the_clean_face's_outermost_heavy_atom_ang": 1.1, "binding_energy_eV": {"r²SCAN": 107.11, "HSE06": 107.19, "PBEsol": 107.04}, "shifts": [{"from": "the substrate's own line", "eV": {"r²SCAN": 0.3, "HSE06": 0.38, "PBEsol": 0.31}, "initial-state_part_in_r²SCAN_eV": 0.31, "final-state_part_in_r²SCAN_eV": -0.01}, {"from": "free SiH2(NHtBu)2's Si bonded to 2 H and 2 N", "eV": {"r²SCAN": 0.83, "HSE06": 0.88, "PBEsol": 0.83}, "initial-state_part_in_r²SCAN_eV": 2.33, "final-state_part_in_r²SCAN_eV": -1.5}], "in_r²SCAN": {"bader_charge_without_and_with_the_hole_e": [2.88, 2.43], "species'_gain_of_bader_electrons_with_the_hole": 0.5, "correction_for_the_hole's_images_already_included_eV": 2.12}}, {"line": "N 1s", "atom": "N2", "which_is": "N in C8H19N2Si, bonded to C and Si, and to Si of the surface", "atoms_like_it_with_itself": 1, "bond_lengths_ang": {"C": [1.49], "Si": [1.75], "surface Si": [1.71]}, "height_over_the_clean_face's_outermost_heavy_atom_ang": 1.3, "binding_energy_eV": {"r²SCAN": 403.0, "HSE06": 403.05, "PBEsol": 403.19}, "shifts": [{"from": "the substrate's own line", "eV": {"r²SCAN": 0.36, "HSE06": 0.39, "PBEsol": 0.38}, "initial-state_part_in_r²SCAN_eV": 0.2, "final-state_part_in_r²SCAN_eV": 0.16}, {"from": "free SiH2(NHtBu)2's N bonded to H, C and Si", "eV": {"r²SCAN": -0.56, "HSE06": -0.51, "PBEsol": -0.47}, "initial-state_part_in_r²SCAN_eV": 1.02, "final-state_part_in_r²SCAN_eV": -1.58}], "in_r²SCAN": {"bader_charge_without_and_with_the_hole_e": [-1.95, -1.54], "species'_gain_of_bader_electrons_with_the_hole": 0.25, "correction_for_the_hole's_images_already_included_eV": 2.13}}, {"line": "N 1s", "atom": "N3", "which_is": "N in C8H19N2Si, bonded to C and Si, and to Si of the surface", "atoms_like_it_with_itself": 1, "bond_lengths_ang": {"C": [1.53], "Si": [1.84], "surface Si": [1.77]}, "height_over_the_clean_face's_outermost_heavy_atom_ang": 1.2, "binding_energy_eV": {"r²SCAN": 403.3, "HSE06": 403.36, "PBEsol": 403.47}, "shifts": [{"from": "the substrate's own line", "eV": {"r²SCAN": 0.66, "HSE06": 0.7, "PBEsol": 0.66}, "initial-state_part_in_r²SCAN_eV": 0.77, "final-state_part_in_r²SCAN_eV": -0.11}, {"from": "free SiH2(NHtBu)2's N bonded to H, C and Si", "eV": {"r²SCAN": -0.26, "HSE06": -0.2, "PBEsol": -0.19}, "initial-state_part_in_r²SCAN_eV": 1.59, "final-state_part_in_r²SCAN_eV": -1.85}], "in_r²SCAN": {"bader_charge_without_and_with_the_hole_e": [-1.84, -1.49], "species'_gain_of_bader_electrons_with_the_hole": 0.28, "correction_for_the_hole's_images_already_included_eV": 2.13}}, {"line": "C 1s", "atom": "C4", "which_is": "C in C8H19N2Si, bonded to N and 3 C", "atoms_like_it_with_itself": 2, "bond_lengths_ang": {"N": [1.49], "C": [1.53, 1.53, 1.53]}, "height_over_the_clean_face's_outermost_heavy_atom_ang": 2.4, "binding_energy_eV": {"r²SCAN": 291.5, "HSE06": 291.57, "PBEsol": 291.61}, "shifts": [{"from": "free SiH2(NHtBu)2's C bonded to N and 3 C", "eV": {"r²SCAN": 0.1, "HSE06": 0.1, "PBEsol": 0.1}, "initial-state_part_in_r²SCAN_eV": 1.17, "final-state_part_in_r²SCAN_eV": -1.07}], "in_r²SCAN": {"bader_charge_without_and_with_the_hole_e": [0.45, -0.68], "species'_gain_of_bader_electrons_with_the_hole": 0.17, "range_of_the_like_atoms'_initial-state_shifts_from_this_one_eV": [0.0, 0.22], "correction_for_the_hole's_images_already_included_eV": 2.28}}, {"line": "C 1s", "atom": "C5", "which_is": "C in C8H19N2Si, bonded to 3 H and C", "atoms_like_it_with_itself": 6, "bond_lengths_ang": {"H": [1.09, 1.09, 1.09], "C": [1.54]}, "height_over_the_clean_face's_outermost_heavy_atom_ang": 2.0, "binding_energy_eV": {"r²SCAN": 289.82, "HSE06": 289.83, "PBEsol": 289.86}, "shifts": [{"from": "free SiH2(NHtBu)2's C bonded to 3 H and C", "eV": {"r²SCAN": -0.34, "HSE06": -0.34, "PBEsol": -0.32}, "initial-state_part_in_r²SCAN_eV": 0.89, "final-state_part_in_r²SCAN_eV": -1.23}], "in_r²SCAN": {"bader_charge_without_and_with_the_hole_e": [-0.04, -1.11], "species'_gain_of_bader_electrons_with_the_hole": 0.15, "range_of_the_like_atoms'_initial-state_shifts_from_this_one_eV": [-0.09, 0.25], "correction_for_the_hole's_images_already_included_eV": 2.22}}, {"line": "Si 2p3/2", "atom": "Si6", "which_is": "surface Si bonded to 3 N, and to N of the species", "atoms_like_it_with_itself": 2, "bond_lengths_ang": {"N": [1.74, 1.75, 1.78], "species N": [1.71]}, "height_over_the_clean_face's_outermost_heavy_atom_ang": -0.2, "binding_energy_eV": {"r²SCAN": 107.11, "HSE06": 107.14, "PBEsol": 107.02}, "shifts": [{"from": "the substrate's own line", "eV": {"r²SCAN": 0.3, "HSE06": 0.33, "PBEsol": 0.29}, "initial-state_part_in_r²SCAN_eV": 0.31, "final-state_part_in_r²SCAN_eV": -0.01}], "in_r²SCAN": {"bader_charge_without_and_with_the_hole_e": [3.06, 2.96], "range_of_the_like_atoms'_initial-state_shifts_from_this_one_eV": [0.0, 0.27], "correction_for_the_hole's_images_already_included_eV": 2.0}}, {"line": "N 1s", "atom": "N7", "which_is": "surface N bonded to 2 Si, and to Si of the species", "atoms_like_it_with_itself": 1, "bond_lengths_ang": {"Si": [1.74, 1.77], "species Si": [1.88]}, "height_over_the_clean_face's_outermost_heavy_atom_ang": -0.2, "binding_energy_eV": {"r²SCAN": 402.64, "HSE06": 402.68, "PBEsol": 402.8}, "shifts": [{"from": "the substrate's own line", "eV": {"r²SCAN": 0.0, "HSE06": 0.02, "PBEsol": -0.01}, "initial-state_part_in_r²SCAN_eV": 0.17, "final-state_part_in_r²SCAN_eV": -0.17}], "in_r²SCAN": {"bader_charge_without_and_with_the_hole_e": [-2.25, -1.7], "correction_for_the_hole's_images_already_included_eV": 1.99}}, {"line": "Si 2p3/2", "atom": "Si8", "which_is": "surface Si bonded to H and 3 N", "atoms_like_it_with_itself": 1, "bond_lengths_ang": {"H": [1.46], "N": [1.69, 1.73, 1.77]}, "height_over_the_clean_face's_outermost_heavy_atom_ang": -0.2, "binding_energy_eV": {"r²SCAN": 106.8, "HSE06": 106.82, "PBEsol": 106.71}, "shifts": [{"from": "the substrate's own line", "eV": {"r²SCAN": -0.01, "HSE06": 0.01, "PBEsol": -0.01}, "initial-state_part_in_r²SCAN_eV": -0.14, "final-state_part_in_r²SCAN_eV": 0.13}], "in_r²SCAN": {"bader_charge_without_and_with_the_hole_e": [2.97, 2.75], "correction_for_the_hole's_images_already_included_eV": 1.96}}, {"line": "N 1s", "atom": "N9", "which_is": "surface N bonded to H and 2 Si", "atoms_like_it_with_itself": 2, "bond_lengths_ang": {"H": [1.01], "Si": [1.68, 1.68]}, "height_over_the_clean_face's_outermost_heavy_atom_ang": -0.4, "binding_energy_eV": {"r²SCAN": 402.87, "HSE06": 402.89, "PBEsol": 403.0}, "shifts": [{"from": "the substrate's own line", "eV": {"r²SCAN": 0.24, "HSE06": 0.23, "PBEsol": 0.19}, "initial-state_part_in_r²SCAN_eV": -0.19, "final-state_part_in_r²SCAN_eV": 0.43}], "in_r²SCAN": {"bader_charge_without_and_with_the_hole_e": [-2.0, -1.62], "range_of_the_like_atoms'_initial-state_shifts_from_this_one_eV": [0.0, 0.19], "correction_for_the_hole's_images_already_included_eV": 1.98}}], "agreement_of_the_functionals": {"shifts_whose_sign_they_agree_on": 9, "shifts_whose_sign_they_disagree_on": 0, "other_shifts_within_0.1_eV_of_zero_in_one_or_more": 3, "their_mean_span": "0.04 eV, or 13% of the shifts' mean size"}, "clean_face's_top_atoms'_binding_energies_in_r²SCAN_eV": ["N bonded to 3 Si, 0.0 Å deep: 404.16", "Si bonded to 3 N, 0.5 Å deep: 107.24", "N bonded to 2 Si, 0.2 Å deep: 401.74", "Si bonded to 4 N, 1.6 Å deep: 106.64", "N bonded to 3 Si, 1.7 Å deep: 402.12", "N bonded to 3 Si, 1.7 Å deep: 402.98"], "structure": {"about": "In Å, with z along the outward normal. The atoms with lines are numbered, and the rest of the species and the slab's nearest atoms follow.", "cell_ang": [[13.158, 0.0, 0.0], [-6.579, 11.395, 0.0], [0.0, 0.0, 22.0]], "atoms": ["Si1 0.00 0.00 0.00", "N2 -1.43 0.99 0.14", "N3 1.57 0.95 0.06", "C4 -1.89 1.78 1.31", "C5 3.98 0.59 0.84", "Si6 -2.07 0.39 -1.33", "N7 -0.92 -0.91 -1.37", "Si8 1.77 -2.46 -1.37", "N9 0.30 2.60 -1.54", "H 0.12 -0.95 1.10", "C 2.52 0.85 1.25", "C 2.50 2.21 1.98", "C 2.18 -0.25 2.26", "H 4.64 0.93 1.65", "H 4.21 -0.47 0.73", "H 4.29 1.13 -0.05", "H 2.92 2.99 1.35", "H 1.48 2.50 2.24", "H 3.09 2.16 2.89", "H 2.96 -0.25 3.02", "H 2.18 -1.24 1.79", "H 1.23 -0.11 2.77", "C -3.38 1.60 1.58", "C -1.16 1.27 2.56", "C -1.58 3.27 1.13", "H -3.99 2.12 0.84", "H -3.65 0.54 1.60", "H -3.62 2.03 2.55", "H -1.40 0.23 2.76", "H -0.08 1.36 2.44", "H -1.45 1.87 3.42", "H -2.02 3.65 0.20", "H -0.50 3.45 1.12", "H -2.00 3.85 1.96", "H -0.23 2.81 -0.70", "H 0.90 -2.45 -0.19", "Si -0.68 2.53 -2.91", "Si 1.87 2.08 -1.27", "N 2.81 -1.14 -1.49", "H 3.34 -0.88 -0.67", "N 0.86 -2.42 -2.84", "N -1.75 1.17 -2.86", "Si -0.83 -2.05 -2.72", "N 2.83 -3.86 -1.14", "N -3.81 0.05 -1.19", "N 5.25 2.49 -1.39", "N -3.85 2.87 -1.39", "N 2.72 3.73 -1.10", "Si -4.65 1.50 -1.64", "N -1.67 3.91 -2.84", "N 0.34 2.43 -4.30", "N 2.47 1.40 -2.77", "Si 1.92 -5.24 -1.59", "N -1.33 -1.29 -4.24", "Si 1.74 -2.36 -4.31", "N 0.81 5.16 -2.88", "Si -2.10 0.27 -4.29", "N 4.95 0.06 -2.79"]}, "run_times": ["the ground state of a slab in VASP, in PBEsol and then r²SCAN and then HSE06, with its answer to a field (156 atoms): 1,579 s on 16 vCPUs (AMD EPYC).", "a core hole of a slab in VASP, in PBEsol and then r²SCAN and then HSE06, 9 runs (156 atoms): 844 to 1,269 s each on 16 vCPUs (AMD EPYC)."]}